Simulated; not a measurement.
{"formula": "Cs2RbScCl6", "space_group": "Fm-3m", "property": "relaxed structure and formation energy", "method": {"name": "r²SCAN+rVV10", "program": "dft"}, "notes": ["A learned potential took the relaxation's first steps, and DFT finished it. No distortion of lower symmetry was looked for, except any that an order of spins or orbitals brings, so the crystal may be unstable against one.", "The hull is built from a list of measured and predicted phases of these elements, in the same method. Most of those were relaxed by a learned potential and then loosely by DFT, which in a few left the potential's cell as it was.", "In our tests the cohesive energies of 22 transition metals missed by 0.4 eV per atom on average, and a compound carries its elements' errors in proportion.", "The formation energy is relative to bcc Cs, bcc Rb, hcp Sc (ferromagnetic in r²SCAN+rVV10, unlike the real metal; the moments lower that metal by about 40 meV per Sc atom) and Cl₂ molecules.", "Our list of phases has no other structure of this formula, so none was compared.", "The relaxed crystal is itself among the listed phases, one from the Materials Project.", "The gap of a halide in r²SCAN+rVV10 is typically 25 to 35% too narrow, by our tests."], "structure": {"cell": {"a": 11.026}, "sites": [["Cs", "8c", 0.25, 0.25, 0.25], ["Rb", "4a", 0, 0, 0], ["Sc", "4b", 0.5, 0.5, 0.5], ["Cl", "24e", 0.2755, 0, 0]], "relaxed_in": "r²SCAN+rVV10", "before_relaxation": {"source": "a calculated one from the Materials Project", "space_group": "Fm-3m", "cell": {"a": 11.15}, "sites": [["Cs", "8c", 0.25, 0.25, 0.25], ["Rb", "4a", 0, 0, 0], ["Sc", "4b", 0.5, 0.5, 0.5], ["Cl", "24e", 0.2768, 0, 0]]}}, "values": {"formation_energy_eV_per_atom": -2.458, "energy_above_hull_meV_per_atom": 24, "cohesive_energy_eV_per_atom": 3.91, "band_gap_eV": 4.6, "gap_is_direct": false, "least_direct_gap_eV": 4.61, "density_g_per_cm3": 3.02, "volume_Å3_per_atom": 33.51, "magnetic_order": "none", "dimensions_of_bonding": 3, "is_polar": false, "nearest_neighbours_Å": {"Sc–Cl": 2.48, "Rb–Cl": 3.04, "Cs–Cl": 3.91}, "neighbours": {"Cs": "12 Cl at 3.91 Å [CsCl₁₂ cuboctahedron]", "Rb": "6 Cl at 3.04 Å [RbCl₆ octahedron]", "Sc": "6 Cl at 2.48 Å [ScCl₆ octahedron]", "Cl": "1 Sc at 2.48 Å, 1 Rb at 3.04 Å and 4 Cs at 3.91 Å"}, "lowest_mixture_of_other_formulas": [{"formula": "Cs3ScCl6", "space_group": "C2/c", "share_of_atoms": 0.667, "formation_energy_eV_per_atom": -2.495, "structure_is_from": "the Materials Project"}, {"formula": "Rb3ScCl6", "space_group": "P2_1/c", "share_of_atoms": 0.333, "formation_energy_eV_per_atom": -2.457, "structure_is_by_analogy": true}], "energy_above_that_mixture_meV_per_atom": 24}, "notes_on_the_results": {"notes": ["No moments survive from a start with parallel spins.", "The band gap is indirect, from Γ to X. The least direct gap lies at X."], "on_the_method": {"known_error": "On compounds with a large volume per atom in our tests, it missed measured formation enthalpies by 0.06 eV per atom and volumes by 1.7% on average. Its competing phases and elements may have used any of our builds. Put on one zero, their energies agreed within 0.13 meV per atom in nine of ten, but about one magnetic run in fifty ended in another state."}}, "run_times": {"relaxation_and_ground_state": ["The learned potential PET-MAD, first guess at the structure, which DFT may not use (10 atoms): 18 s on 4 vCPUs (AMD EPYC).", "r²SCAN+rVV10 single point, 2 runs (10 atoms): 8 s (3×3×3 k-mesh, spin-polarised) and 13 s (5×5×5 k-mesh) on 4 vCPUs (Intel Xeon).", "r²SCAN+rVV10 relaxation (10 atoms, 3×3×3 k-mesh, 5 steps): 21 s on 4 vCPUs (Intel Xeon).", "r²SCAN+rVV10 single point with band energies, 2 runs (10 atoms, 3×3×3 k-mesh): 6 s (bands at 5 k-points) and 21 s (bands at 21 k-points) on 4 vCPUs (Intel Xeon).", "Together these used 5.8 vCPU-minutes."]}}